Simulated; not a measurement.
{"formula": "C6H16Cl2N2O3", "space_group": "P2_1", "property": "electric field gradients and quadrupole couplings", "method": {"name": "r²SCAN+rVV10", "program": "dft", "known_error": "In our tests on 74 crystals, 83 quadrupole couplings of various elements lay typically 10% from the measured ones, and within 25% four times in five, though small ones can be far off."}, "notes": ["The gradients are for atoms at rest. Vzz is the tensor's principal value of largest size. A coupling is the size of eQVzz/h, for the isotope's tabulated quadrupole moment Q (Stone, IAEA, INDC(NDS)-0833, 2021). A site's number counts its element's sites in the structure's order.", "Our tests had no ²H, and no ¹⁴N in a molecule. Where water or a CH₃, NH₃ or NH₄ group turns, a measured coupling is an average, and can be far smaller.", "The remaining notes are on the crystal's structure and ground state.", "In a crystal of molecules, the gap in r²SCAN+rVV10 was typically 35 to 45% narrower than by G₀W₀ in our tests."], "caution": "Some of these results are doubtful; see the notes after them.", "values": {"sites": {"C1": {"Vzz_1e21_V_per_m2": 3.52, "asymmetry": 0.53}, "C2": {"Vzz_1e21_V_per_m2": 4.04, "asymmetry": 0.25}, "C3": {"Vzz_1e21_V_per_m2": 3.07, "asymmetry": 0.46}, "C4": {"Vzz_1e21_V_per_m2": 3.37, "asymmetry": 0.37}, "C5": {"Vzz_1e21_V_per_m2": 3.69, "asymmetry": 0.33}, "C6": {"Vzz_1e21_V_per_m2": 3.54, "asymmetry": 0.41}, "H1": {"Vzz_1e21_V_per_m2": 3.37, "asymmetry": 0.17, "isotope": "2H", "quadrupole_coupling_size_MHz": 0.233, "highest_NQR_line_MHz": 0.184}, "H2": {"Vzz_1e21_V_per_m2": 2.71, "asymmetry": 0.09, "isotope": "2H", "quadrupole_coupling_size_MHz": 0.188, "highest_NQR_line_MHz": 0.145}, "H3": {"Vzz_1e21_V_per_m2": 2.72, "asymmetry": 0.06, "isotope": "2H", "quadrupole_coupling_size_MHz": 0.188, "highest_NQR_line_MHz": 0.144}, "H4": {"Vzz_1e21_V_per_m2": 2.63, "asymmetry": 0.07, "isotope": "2H", "quadrupole_coupling_size_MHz": 0.182, "highest_NQR_line_MHz": 0.139}, "H5": {"Vzz_1e21_V_per_m2": 2.63, "asymmetry": 0.03, "isotope": "2H", "quadrupole_coupling_size_MHz": 0.182, "highest_NQR_line_MHz": 0.137}, "H6": {"Vzz_1e21_V_per_m2": 3.23, "asymmetry": 0.17, "isotope": "2H", "quadrupole_coupling_size_MHz": 0.223, "highest_NQR_line_MHz": 0.177}, "H7": {"Vzz_1e21_V_per_m2": 3.25, "asymmetry": 0.16, "isotope": "2H", "quadrupole_coupling_size_MHz": 0.225, "highest_NQR_line_MHz": 0.177}, "H8": {"Vzz_1e21_V_per_m2": 2.26, "asymmetry": 0.06, "isotope": "2H", "quadrupole_coupling_size_MHz": 0.156, "highest_NQR_line_MHz": 0.119}, "H9": {"Vzz_1e21_V_per_m2": 2.6, "asymmetry": 0.07, "isotope": "2H", "quadrupole_coupling_size_MHz": 0.179, "highest_NQR_line_MHz": 0.138}, "H10": {"Vzz_1e21_V_per_m2": 2.46, "asymmetry": 0.04, "isotope": "2H", "quadrupole_coupling_size_MHz": 0.17, "highest_NQR_line_MHz": 0.129}, "H11": {"Vzz_1e21_V_per_m2": 2.53, "asymmetry": 0.06, "isotope": "2H", "quadrupole_coupling_size_MHz": 0.175, "highest_NQR_line_MHz": 0.133}, "H12": {"Vzz_1e21_V_per_m2": 2.47, "asymmetry": 0.05, "isotope": "2H", "quadrupole_coupling_size_MHz": 0.171, "highest_NQR_line_MHz": 0.13}, "H13": {"Vzz_1e21_V_per_m2": 2.56, "asymmetry": 0.06, "isotope": "2H", "quadrupole_coupling_size_MHz": 0.177, "highest_NQR_line_MHz": 0.136}, "H14": {"Vzz_1e21_V_per_m2": 2.59, "asymmetry": 0.05, "isotope": "2H", "quadrupole_coupling_size_MHz": 0.179, "highest_NQR_line_MHz": 0.137}, "H15": {"Vzz_1e21_V_per_m2": 2.51, "asymmetry": 0.06, "isotope": "2H", "quadrupole_coupling_size_MHz": 0.174, "highest_NQR_line_MHz": 0.133}, "H16": {"Vzz_1e21_V_per_m2": 2.61, "asymmetry": 0.08, "isotope": "2H", "quadrupole_coupling_size_MHz": 0.18, "highest_NQR_line_MHz": 0.139}, "O1": {"Vzz_1e21_V_per_m2": 16.2, "asymmetry": 0.97, "isotope": "17O", "quadrupole_coupling_size_MHz": 10.0, "highest_NQR_line_MHz": 2.66}, "O2": {"Vzz_1e21_V_per_m2": 15.3, "asymmetry": 0.98, "isotope": "17O", "quadrupole_coupling_size_MHz": 9.49, "highest_NQR_line_MHz": 2.52}, "O3": {"Vzz_1e21_V_per_m2": -16.1, "asymmetry": 0.96, "isotope": "17O", "quadrupole_coupling_size_MHz": 9.98, "highest_NQR_line_MHz": 2.65}, "N1": {"Vzz_1e21_V_per_m2": 3.0, "asymmetry": 0.94, "isotope": "14N", "quadrupole_coupling_size_MHz": 1.48, "highest_NQR_line_MHz": 1.46}, "N2": {"Vzz_1e21_V_per_m2": 2.58, "asymmetry": 0.09, "isotope": "14N", "quadrupole_coupling_size_MHz": 1.28, "highest_NQR_line_MHz": 0.985}, "Cl1": {"Vzz_1e21_V_per_m2": -3.66, "asymmetry": 0.92, "Vzz_axis": "at 80° to the line to its nearest atom, an H", "isotope": "35Cl", "quadrupole_coupling_size_MHz": 7.24, "highest_NQR_line_MHz": 4.1}, "Cl2": {"Vzz_1e21_V_per_m2": 3.22, "asymmetry": 0.32, "Vzz_axis": "at 19° to the line to its nearest atom, an H", "isotope": "35Cl", "quadrupole_coupling_size_MHz": 6.37, "highest_NQR_line_MHz": 3.24}}}, "structure": {"cell": {"a": 7.553, "b": 9.052, "c": 7.795, "beta": 112.94}, "sites": [["C", "2a", 0.0435, 0, 0.4243], ["C", "2a", 0.0735, 0.1378, 0.3236], ["C", "2a", 0.1534, 0.0364, 0.6315], ["C", "2a", 0.3296, 0.1165, 0.6291], ["C", "2a", 0.3989, 0.7984, 0.2063], ["C", "2a", 0.4429, 0.201, 0.807], ["H", "2a", 0.0184, 0.5821, 0.2424], ["H", "2a", 0.0515, 0.7102, 0.7196], ["H", "2a", 0.1062, 0.1131, 0.2027], ["H", "2a", 0.1043, 0.9014, 0.3876], ["H", "2a", 0.1915, 0.9365, 0.7163], ["H", "2a", 0.1699, 0.8886, 0.0087], ["H", "2a", 0.2152, 0.5568, 0.5949], ["H", "2a", 0.1971, 0.3152, 0.5089], ["H", "2a", 0.2968, 0.7322, 0.2419], ["H", "2a", 0.3419, 0.2438, 0.4085], ["H", "2a", 0.343, 0.2675, 0.8452], ["H", "2a", 0.3532, 0.5373, 0.0531], ["H", "2a", 0.4227, 0.0391, 0.5954], ["H", "2a", 0.422, 0.6468, 0.9127], ["H", "2a", 0.4341, 0.0135, 0.9677], ["H", "2a", 0.4624, 0.8813, 0.3159], ["O", "2a", 0.0476, 0.1375, 0.6915], ["O", "2a", 0.1525, 0.4683, 0.6195], ["O", "2a", 0.3052, 0.8681, 0.0304], ["N", "2a", 0.2415, 0.2181, 0.4652], ["N", "2a", 0.4688, 0.5919, 0.0399], ["Cl", "2a", 0.1205, 0.4383, 0.0948], ["Cl", "2a", 0.4195, 0.7252, 0.6547]], "relaxed_in": "r²SCAN+rVV10", "starting_structure": "a measured one from the Crystallography Open Database"}, "ground_state": {"method": "r²SCAN+rVV10", "program": "dft", "energy_above_hull_meV_per_atom": 155, "magnetic_order": "none"}, "notes_on_the_results": {"notes": ["By Löwdin's projections, Cl1's p orbital along the axis of Vzz holds 1.94 electrons, and the two across it 1.86 each on average; Cl2's p orbital along the axis of Vzz holds 1.83 electrons, and the two across it 1.92 each on average. These counts move charge from anions to cations, so they compare only between sites with like neighbours, and to about 0.03 electron. In our tests an imbalance of under 0.2 electron followed the gradient poorly.", "Where the asymmetry is near 1, Vzz's sign and axis say little.", "The remaining notes are on the crystal's structure and ground state.", "Another structure of this formula, a measured one (COD 2022065) in space group P2_1 too, made of separate Cl and C₆H₁₆O₃N₂ groups whose atoms are bonded differently, lies 34 meV per atom below the crystal."]}, "run_times": {"this_property": ["r²SCAN+rVV10 single point with electric field gradients (58 atoms, 80 k-points): 33 s on 16 vCPUs (Intel Xeon).", "r²SCAN+rVV10 single point (58 atoms, 80 k-points): 49 s on 16 vCPUs (Intel Xeon).", "Together these used 22 vCPU-minutes."]}}